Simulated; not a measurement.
{"formula": "Ca2AuGa7", "space_group": "P4mm", "property": "plasma frequency and Fermi velocity", "method": {"name": "r²SCAN", "program": "The DFT code and BoltzTraP2 26.3.1", "known_error": "In our tests on 28 metals, its plasma frequencies missed the measured ones by 13% in the median and were mostly too high, most of all in the magnets Fe and FeSn, at 1.7 and 2.6 times the measured."}, "notes": ["BoltzTraP2 interpolated the bands from 1734 irreducible k-points. The sums over the Fermi surface are at 300 K, without spin–orbit coupling. The plasma frequency is Drude's, unscreened. All electrons are taken to have one mean free path λ, which isn't calculated. Correlations that make electrons heavier are left out."], "caution": "The crystal's structure or ground state is in some doubt; see the notes after the results.", "structure": {"cell": {"a": 4.2, "c": 11.185}, "sites": [["Ca", "1a", 0, 0, 0], ["Ca", "1b", 0.5, 0.5, 0.505], ["Au", "1a", 0, 0, 0.6141], ["Ga", "1a", 0, 0, 0.3898], ["Ga", "1b", 0.5, 0.5, 0.1136], ["Ga", "1b", 0.5, 0.5, 0.8929], ["Ga", "2c", 0.5, 0, 0.2507], ["Ga", "2c", 0.5, 0, 0.7555]], "relaxed_in": "r²SCAN", "starting_structure": "a calculated one from the Materials Project"}, "values": {"plasma_frequency_eV": 4.95, "rms_fermi_velocity_1e5_m_per_s": 9.52, "resistivity_times_mean_free_path_1e-16_ohm_m2": 20.1, "lowest_plasma_frequency_eV": 1.92, "highest_plasma_frequency_eV": 5.91, "resistivity_times_mean_free_path_along_best_axis_1e-16_ohm_m2": 14.3, "resistivity_times_mean_free_path_along_worst_axis_1e-16_ohm_m2": 105}, "ground_state": {"method": "r²SCAN", "program": "dft", "energy_above_hull_meV_per_atom": 0, "magnetic_order": "none"}, "notes_on_the_results": {"notes": ["The plasma frequency is 5.91 eV in the ab plane and 1.92 along c, with a root mean square of 4.95. On their own k-mesh, these sums have 0.20 states per eV and atom at the Fermi level.", "The resistivity times λ is 14.3 × 10⁻¹⁶ Ω m² in the ab plane and 105 along c, with a harmonic mean of 20.1.", "The remaining notes are on the crystal's structure and ground state.", "Learned potentials relaxed some other structures of this formula and put them higher, and DFT didn't calculate them, so one may still be lower."]}, "run_times": {"this_property": ["r²SCAN single point with band energies (10 atoms, 256 k-points, bands at 50 k-points): 27 s on 4 vCPUs (AMD EPYC).", "r²SCAN single point with band energies, 8 runs (10 atoms, 256 k-points): from 13 s (bands at 105 k-points) to 66 s (bands at 1,734 k-points) on 16 vCPUs (AMD EPYC), summing to 3.9 min.", "BoltzTraP2, band interpolation and Boltzmann transport, 5 runs (10 atoms): from 7 s (4 bands, 50 irreducible k-points) to 33 s (5 bands, 1,734 irreducible k-points) on 4 vCPUs (AMD EPYC), summing to 69 s.", "Together these used 69 vCPU-minutes."]}}